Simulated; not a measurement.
{"formula": "BaAgZn3", "space_group": "Fmm2", "property": "Bader charges", "method": {"name": "r²SCAN, with Bader's analysis of the density", "program": "our DFT code", "known_error": "In our tests on over 100 crystals, our DFT code's and VASP's mean charges of an element differed by 0.01 e in the median, and by about 0.3 e at most, in perchlorates, where our DFT code's match a calculation with all the electrons."}, "notes": ["Sites are numbered by element in the order of the structure's list, and are given only where an element's atoms differ by 0.05 e or more.", "A Bader charge is not an oxidation state: in a salt it's usually smaller, and in an alloy it also counts how the atoms share the space.", "Our own script averages the atoms' charges, and gives any maximum of the density on a bond between two like atoms of a non-metal or metalloid to those atoms.", "Electrons between the atoms, as in an electride, count as an atom's unless the density has a maximum there."], "structure": {"cell": {"a": 6.334, "b": 6.857, "c": 10.382}, "sites": [["Ba", "4a", 0, 0, 0], ["Ag", "4a", 0, 0, 0.3739], ["Zn", "4a", 0, 0, 0.6366], ["Zn", "8b", 0.25, 0.25, 0.2445]], "relaxed_in": "r²SCAN", "starting_structure": "a calculated one from the Alexandria database"}, "values": {"mean_charges_e": {"Ba": 1.24, "Ag": -0.65, "Zn": -0.2}, "charges_of_unlike_sites_e": {"Zn1": -0.33, "Zn2": -0.13}, "mean_basin_volumes_Å3": {"Ba": 26.9, "Ag": 25.8, "Zn": 20.0}}, "ground_state": {"method": "r²SCAN", "program": "our DFT code", "energy_above_hull_meV_per_atom": 72, "magnetic_order": "none"}, "run_times": {"this_property": ["Our DFT code, r²SCAN single point with Bader charges (5 atoms, 768 k-points): 28 s on 4 vCPUs (AMD EPYC)."]}}